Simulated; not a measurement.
{"formula": "ZrTiCu", "space_group": "P4/mmm", "property": "Bader charges", "method": {"name": "r²SCAN, with Bader's analysis of the density", "program": "our DFT code", "known_error": "In our tests on over 100 crystals, our DFT code's and VASP's mean charges of an element differed by 0.01 e in the median, and by about 0.3 e at most, in perchlorates, where our DFT code's match a calculation with all the electrons."}, "notes": ["Sites are numbered by element in the order of the structure's list, and are given only where an element's atoms differ by 0.05 e or more.", "A Bader charge is not an oxidation state: in a salt it's usually smaller, and in an alloy it also counts how the atoms share the space.", "Our own script averages the atoms' charges, and gives any maximum of the density on a bond between two like atoms of a non-metal or metalloid to those atoms.", "Electrons between the atoms, as in an electride, count as an atom's unless the density has a maximum there."], "caution": "The crystal's structure or ground state is in some doubt; see the notes after the results.", "values": {"mean_charges_e": {"Zr": 0.41, "Ti": 0.81, "Cu": -1.22}, "charges_of_unlike_sites_e": {"Cu1": -1.32, "Cu2": -1.13}, "mean_basin_volumes_Å3": {"Zr": 19.2, "Ti": 13.5, "Cu": 19.0}}, "structure": {"cell": {"a": 3.093, "c": 10.81}, "sites": [["Zr", "2g", 0, 0, 0.3308], ["Ti", "2h", 0.5, 0.5, 0.145], ["Cu", "1a", 0, 0, 0], ["Cu", "1d", 0.5, 0.5, 0.5]], "relaxed_in": "r²SCAN", "starting_structure": "a calculated one from the Open Quantum Materials Database"}, "ground_state": {"method": "r²SCAN", "program": "our DFT code", "energy_above_hull_meV_per_atom": 32, "magnetic_order": "none"}, "notes_on_the_results": {"notes": ["The remaining notes are on the crystal's structure and ground state.", "Another structure of this formula, one from OQMD in space group P4/nmm, lies 22 meV per atom below the crystal."]}, "run_times": {"this_property": ["Our DFT code, r²SCAN single point with Bader charges (6 atoms, 864 k-points): 29 s on 4 vCPUs (Intel Xeon)."]}}